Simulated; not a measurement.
{"formula": "Y4Rh3In", "space_group": "P4/mmm", "property": "relaxed structure and formation energy", "method": {"name": "r²SCAN", "program": "dft", "known_error": "On alloys and other crystals with few anions or none in our tests, it missed measured formation enthalpies by 0.05 eV per atom and volumes by 1.5% on average. Its competing phases and elements may have used any of our builds. Put on one zero, their energies agreed within 0.13 meV per atom in nine of ten, but about one magnetic run in fifty ended in another state."}, "notes": ["A learned potential took the relaxation's first steps, and DFT finished it. No distortion of lower symmetry was looked for, except any that an order of spins or orbitals brings, so the crystal may be unstable against one.", "The hull is built from a list of measured and predicted phases of these elements, in the same method. Most of those were relaxed by a learned potential and then loosely by DFT, which in a few left the potential's cell as it was.", "In our tests the cohesive energies of 22 transition metals missed by 0.4 eV per atom on average, and a compound carries its elements' errors in proportion.", "The states at the Fermi level are averaged over about 0.1 eV.", "A label such as Rh1 counts that element's sites, in the structure's order.", "The formation energy is relative to hcp Y (ferromagnetic in r²SCAN, unlike the real metal; the moments lower that metal by about 40 meV per Y atom), fcc Rh and tetragonal In.", "Our list of phases has no other structure of this formula, so none was compared."], "values": {"formation_energy_eV_per_atom": -0.736, "energy_above_hull_meV_per_atom": 93, "cohesive_energy_eV_per_atom": 5.14, "band_gap_eV": 0.0, "states_at_fermi_level_per_eV_per_atom": 0.55, "unenhanced_sommerfeld_coefficient_mJ_per_K2_per_mol_of_atoms": 1.3, "density_g_per_cm3": 7.5, "volume_Å3_per_atom": 21.56, "magnetic_order": "none", "dimensions_of_bonding": 3, "is_polar": false, "nearest_neighbours_Å": {"Y–Rh": 2.97, "Y–In": 3.11}, "neighbours": {"Y": "6 Rh (4 at 2.97 and 2 at 3.11 Å), 2 In at 3.11 Å and 5 Y (1 at 3.36 and 4 at 3.47 Å)", "Rh1": "8 Y at 2.97 Å and 6 Rh (4 at 3.47 and 2 at 3.59 Å)", "Rh2": "8 Y at 3.11 Å, 4 In at 3.47 Å and 2 Rh at 3.59 Å", "Rh3": "8 Y at 2.97 Å, 4 Rh at 3.47 Å and 2 In at 3.59 Å", "In": "8 Y at 3.11 Å and 6 Rh (4 at 3.47 and 2 at 3.59 Å)"}, "lowest_mixture_of_other_formulas": [{"formula": "YRh", "space_group": "Pm-3m", "share_of_atoms": 0.581, "formation_energy_eV_per_atom": -0.874, "structure_is_from": "the Materials Project"}, {"formula": "Y11Rh4In9", "space_group": "Cmmm", "share_of_atoms": 0.296, "formation_energy_eV_per_atom": -0.78, "structure_is_from": "Alexandria"}, {"formula": "Y21Rh10In4", "space_group": "I4/mcm", "share_of_atoms": 0.123, "formation_energy_eV_per_atom": -0.734, "structure_is_by_analogy": true}], "energy_above_that_mixture_meV_per_atom": 93}, "structure": {"cell": {"a": 4.903, "c": 7.177}, "sites": [["Y", "4i", 0, 0.5, 0.2342], ["Rh", "1a", 0, 0, 0], ["Rh", "1b", 0, 0, 0.5], ["Rh", "1c", 0.5, 0.5, 0], ["In", "1d", 0.5, 0.5, 0.5]], "relaxed_in": "r²SCAN", "before_relaxation": {"source": "a calculated one from the Alexandria database", "space_group": "P4/mmm", "cell": {"a": 4.901, "c": 7.304}, "sites": [["Y", "4i", 0, 0.5, 0.2328], ["Rh", "1a", 0, 0, 0], ["Rh", "1b", 0, 0, 0.5], ["Rh", "1c", 0.5, 0.5, 0], ["In", "1d", 0.5, 0.5, 0.5]]}}, "notes_on_the_results": {"notes": ["No lower state came from starting with parallel or opposed spins. The first, coarse run had moments, which died in the relaxation."]}, "run_times": {"relaxation_and_ground_state": ["The learned potential PET-MAD, first guess at the structure, which DFT may not use (8 atoms): 10 s on 4 vCPUs (AMD EPYC).", "r²SCAN single point, 10 runs (8 atoms): from 7 s (245 k-points, light settings) to 21 s (245 k-points, spin-polarised, light settings) on 4 vCPUs (Intel Xeon), summing to 2.3 min.", "r²SCAN single point, 2 runs (16 atoms, 96 k-points, spin-polarised, light settings): 11 to 13 s each on 16 vCPUs (AMD EPYC).", "r²SCAN relaxation, 3 runs (8 atoms): from 9 s (490 k-points, 4 steps) to 12 s (216 k-points, spin-polarised, 5 steps) on 16 vCPUs (AMD EPYC), summing to 31 s.", "r²SCAN single point with band energies (8 atoms, 256 k-points, bands at 144 k-points): 9 s on 16 vCPUs (AMD EPYC).", "Together these used 27 vCPU-minutes."]}}